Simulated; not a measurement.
{"formula": "Li6HfZr2N6", "space_group": "P-31m", "property": "relaxed structure and formation energy", "method": {"name": "r²SCAN", "program": "dft", "known_error": "On compounds other than oxides and halides in our tests, it missed measured formation enthalpies by 0.06 eV per atom and volumes by 1.6% on average. Its competing phases and elements may have used any of our builds. Put on one zero, their energies agreed within 0.13 meV per atom in nine of ten, but about one magnetic run in fifty ended in another state."}, "notes": ["A learned potential took the relaxation's first steps, and DFT finished it. No distortion of lower symmetry was looked for, except any that an order of spins or orbitals brings, so the crystal may be unstable against one.", "The values with spin–orbit coupling rest on a further run, with no atom moved. All the others leave it out.", "The hull is built from a list of measured and predicted phases of these elements, in the same method. Most of those were relaxed by a learned potential and then loosely by DFT, which in a few left the potential's cell as it was.", "In our tests the cohesive energies of 22 transition metals missed by 0.4 eV per atom on average, and a compound carries its elements' errors in proportion.", "The formation energy is relative to bcc Li, hcp Hf, ω-Zr (lower in r²SCAN than its usual form) and N₂ molecules.", "Our list of phases has no other structure of this formula, so none was compared.", "The gap in r²SCAN is typically 20 to 30% too narrow, by our tests."], "values": {"formation_energy_eV_per_atom": -1.327, "energy_above_hull_meV_per_atom": 1, "cohesive_energy_eV_per_atom": 5.06, "band_gap_eV": 2.16, "gap_is_direct": false, "least_direct_gap_eV": 2.74, "density_g_per_cm3": 5.37, "volume_Å3_per_atom": 10.03, "magnetic_order": "none", "formation_energy_with_spin_orbit_eV_per_atom": -1.327, "band_gap_with_spin_orbit_eV": 2.14, "least_direct_gap_with_spin_orbit_eV": 2.74, "dimensions_of_bonding": 3, "is_polar": false, "nearest_neighbours_Å": {"Li–N": 2.07, "Hf–N": 2.23, "Zr–N": 2.24}, "neighbours": {"Li": "4 N (2 at 2.07, 1 at 2.09 and 1 at 2.13 Å) [LiN₄ tetrahedron, angles 103 to 115°]", "Hf": "6 N at 2.23 Å, 6 Li at 2.81 Å and 6 Zr at 3.27 Å [HfN₆ octahedron, angles 87 to 93°]", "Zr": "6 N at 2.24 Å, 6 Li at 2.81 Å, 3 Hf at 3.27 Å and 3 Zr at 3.27 Å [ZrN₆ octahedron, angles 86 to 94°]", "N": "4 Li (2 at 2.07, 1 at 2.09 and 1 at 2.13 Å), 1 Hf at 2.23 Å and 2 Zr at 2.24 Å"}, "shortest_distances_of_other_pairs_Å": {"Li–Li": 2.27}, "lowest_mixture_of_other_formulas": [{"formula": "Li2ZrN2", "space_group": "P-3m1", "share_of_atoms": 0.667, "formation_energy_eV_per_atom": -1.313, "structure_is_from": "the Materials Project"}, {"formula": "Li2HfN2", "space_group": "P-3m1", "share_of_atoms": 0.333, "formation_energy_eV_per_atom": -1.357, "structure_is_from": "the Materials Project"}], "energy_above_that_mixture_meV_per_atom": 1}, "structure": {"cell": {"a": 5.659, "c": 5.426}, "sites": [["Li", "6k", 0.3331, 0, 0.384], ["Hf", "1a", 0, 0, 0], ["Zr", "2c", "1/3", "2/3", 0], ["N", "6k", 0.3312, 0, 0.7774]], "relaxed_in": "r²SCAN", "before_relaxation": {"source": "a calculated one, made by putting other elements into a structure from the Materials Project or the Crystallography Open Database and relaxing it with the learned potential PET-OMat", "space_group": "P-31m", "cell": {"a": 5.681, "c": 5.463}, "sites": [["Li", "6k", 0.3329, 0, 0.3812], ["Hf", "1a", 0, 0, 0], ["Zr", "2c", "1/3", "2/3", 0], ["N", "6k", 0.331, 0, 0.7783]]}}, "notes_on_the_results": {"notes": ["Through its 4 N, Li shares edges with 3 Li, 1 Hf and 2 Zr, and corners with 6 Li (Li–N–Li 103 to 104°), 2 Hf and 4 Zr. Through its 6 N, Hf shares edges with 6 Li and 6 Zr, and corners with 12 Li. Through its 6 N, Zr shares edges with 6 Li, 3 Hf and 3 Zr, and corners with 12 Li.", "No moments survive from a start with parallel spins.", "The band gap is indirect, from Γ to L. The least direct gap lies at a point near k = (0.46, 0, 0). Here k is in the reciprocal axes of the conventional cell."]}, "run_times": {"relaxation_and_ground_state": ["The learned potential PET-MAD, first guess at the structure, which DFT may not use (15 atoms): 13 s on 4 vCPUs (AMD EPYC).", "r²SCAN single point, 2 runs (15 atoms): 8 s (80 k-points, spin-polarised) and 8 s (4×4×4 k-mesh) on 4 vCPUs (Intel Xeon).", "r²SCAN single point (15 atoms, 7×7×7 k-mesh): 6 s on 16 vCPUs (AMD EPYC).", "r²SCAN relaxation (15 atoms, 80 k-points, 7 steps): 10 s on 4 vCPUs (Intel Xeon 6975P-C).", "r²SCAN single point with band energies, 3 runs (15 atoms, 80 k-points): from 5 s (bands at 12 k-points) to 17 s (bands at 66 k-points) on 4 vCPUs, summing to 30 s.", "r²SCAN+SOC single point with band energies (15 atoms, 4×4×4 k-mesh, bands at 10 k-points): 21 s on 4 vCPUs (Intel Xeon 6975P-C).", "Together these used 7.6 vCPU-minutes."]}}